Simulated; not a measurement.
{"formula": "CoCrSe4", "space_group": "P2/m", "property": "orbital make-up of the electronic states", "method": {"name": "r²SCAN+rVV10, with Löwdin's projections of the states", "program": "our DFT code", "known_error": "In our tests on 61 crystals, our DFT code and VASP agreed within 0.05 eV on a centre and 1 point on a share nine times in ten, but another choice of orbitals often changes a share by 10 to 60% of itself, and typically moves a centre by 0.1 eV, or by 0.3 for an early metal's d and 0.7 for a metal's p."}, "notes": ["Our DFT code projects the states on free atoms' orbitals, made orthogonal by Löwdin's method, and our own script averages over energy, so counts and shares are approximate.", "A shell's centre is the mean energy of the middle 80% of its filled states, over all its element's atoms, and its marks are the means around their 10% and 90% points. Its count includes its share of the bonds, so a formally empty shell has one too.", "Energies are from the Fermi level, and states are counted down to −12 eV, or −17 for Cr 3d and Se 4p. A shell may have gaps between its marks, so its centre is a mean and needn't be a level. Weight in a distant band can pull a mark far out, and the centre too.", "Densities of states are of both spins, and are converged to about 5%, except beside narrow peaks and in dips. Those at the Fermi level are averaged over about 0.1 eV, so beside a steep edge they take in its tail.", "The rest of the states lies in shells that aren't named, such as most elements' outer s, or in no orbital, as between the atoms. Most metals' empty p shells aren't projected on, so their neighbours' counts and shares take in part of that weight.", "These states are calculated without spin–orbit coupling, which would split Se 4p.", "The remaining notes are on the crystal's structure and ground state.", "Without a U, r²SCAN+rVV10 can turn an insulating sulfide or selenide with moments into a metal, as r²SCAN did GaV₄S₈ in our tests, though most such metals had no gap in HSE06 either.", "r²SCAN+rVV10 can give a metal moments that are too large, or that the real one lacks, and can choose the wrong order."], "values": {"filled_shells": {"Co 3d": {"electrons_per_atom": 7.7, "centre_eV": -1.75, "lower_mark_eV": -3.7, "upper_mark_eV": -0.5}, "Cr 3d": {"electrons_per_atom": 4.9, "centre_eV": -2.07, "lower_mark_eV": -5.3, "upper_mark_eV": -0.6}, "Se 4p": {"electrons_per_atom": 4.3, "centre_eV": -3.09, "lower_mark_eV": -5.3, "upper_mark_eV": -0.8}}, "states_at_the_fermi_level_per_eV_per_atom": 0.56, "mean_states_per_eV_per_atom_in_ranges_from_the_fermi_level": {"−1.5 to 0 eV": 1.08, "−0.3 to 0 eV": 0.63, "0 to 0.3 eV": 0.54, "0 to 1.5 eV": 0.3}, "shares_at_the_fermi_level_percent": {"Se 4p": 58, "Co 3d": 27, "Cr 3d": 12, "the rest": 3}, "states_at_the_fermi_level_per_eV_per_atom_of_its_element": {"Co 3d": 0.92, "Cr 3d": 0.4, "Se 4p": 0.49}}, "structure": {"cell": {"a": 5.473, "b": 3.491, "c": 5.981, "beta": 89.74}, "sites": [["Co", "1a", 0, 0, 0], ["Cr", "1f", 0, 0.5, 0.5], ["Se", "2m", 0.2572, 0, 0.6739], ["Se", "2n", 0.2408, 0.5, 0.1506]], "relaxed_in": "r²SCAN+rVV10", "starting_structure": "a calculated one from the Alexandria database"}, "ground_state": {"method": "r²SCAN+rVV10", "program": "our DFT code", "energy_above_hull_meV_per_atom": 82, "magnetic_order": "ferromagnetic"}, "notes_on_the_results": {"notes": ["Within 1.5 eV of the Fermi level the density of states, per eV and atom and averaged over about 0.1 eV, is highest (1.56) at −1.15 eV. Within 1.5 eV of the Fermi level it is lowest (0.057) at +1.05 eV."]}, "run_times": {"this_property": ["Our DFT code, r²SCAN+rVV10 single point with density of states (6 atoms, 420 k-points, 2,508-point k-mesh for the density of states, spin-polarised): 37 s on 16 vCPUs (AMD EPYC)."]}}